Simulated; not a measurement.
{"formula": "V6IrSn", "space_group": "Pm-3", "property": "Mössbauer parameters", "of": {"nucleus": "193Ir"}, "method": {"name": "r²SCAN", "program": "dft", "known_error": "In our tests its isomer shifts missed 7 measured ones by 0.12 mm/s on average, of a range of 2.5, but none was in an alloy."}, "notes": ["The parameters are for atoms at rest. They are calculated with harder PAW data than usual. Velocities are for the γ ray of 73 keV.", "The isomer shift is against Ir metal, from the density at the nucleus by a straight line that is fitted to the measured shifts of 7 sites. So few sites make the known error itself unsure, and five of them are complex ions, which we calculated in salts of our own choice.", "The values leave out spin–orbit coupling."], "structure": {"cell": {"a": 4.842}, "sites": [["V", "6f", 0.2383, 0, 0.5], ["Ir", "1a", 0, 0, 0], ["Sn", "1b", 0.5, 0.5, 0.5]], "relaxed_in": "r²SCAN", "starting_structure": "a calculated one, made by putting other elements into a structure from the Materials Project or the Crystallography Open Database and relaxing it with the learned potential PET-OMat"}, "values": {"sites": {"Ir": {"isomer_shift_mm_per_s": 2.21, "quadrupole_splitting_mm_per_s": 0}}}, "ground_state": {"method": "r²SCAN", "program": "dft", "energy_above_hull_meV_per_atom": 68, "magnetic_order": "none"}, "notes_on_the_results": {"notes": ["By Löwdin's projections, Ir's d orbitals hold 7.84 electrons. These counts move charge from anions to cations, so they compare only between sites with like neighbours, and to about 0.03 electron."]}, "run_times": {"this_property": ["r²SCAN single point with electric field gradients (8 atoms, 3,456 k-points, 800 eV cutoff): 21 s on 16 vCPUs (AMD EPYC).", "r²SCAN single point with electric field gradients (8 atoms, 13×13×13 k-mesh, 800 eV cutoff): 45 s on 4 vCPUs (AMD EPYC).", "r²SCAN single point (8 atoms, 864 k-points): 15 s on 4 vCPUs (AMD EPYC).", "Together these used 9.6 vCPU-minutes."]}}